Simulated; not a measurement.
{"material": "amorphous Al₃O₃N", "defect": "Cl in place of O", "method": "These results are calculated by density functional theory, in the hybrid HSE06 unless a key names another functional. The film is modelled by 6 periodic cells, with no surface, which were chosen from 12 for a low energy and a wide gap. First the learned potential PET-MAD-S 1.6 quenched them from the melt at about 60 K/ps, with springs to keep hot anions from pairing. r²SCAN then aged each by keeping whichever of over 100 local disturbances lowered it, and r²SCAN+rVV10 relaxed it to zero stress. Plain r²SCAN then relaxed its atoms once more. Each site is a random O atom of a cell. The film only relaxes about the defect, and isn't melted or annealed with it, so an impurity that was there during growth may be bonded otherwise. Our plane-wave PAW DFT code relaxed each charge at fixed volume and spin, first in r²SCAN (500 eV) from distorted starts and from the neighbouring charges' structures, and then in HSE06 (450 eV) from the best of those, at the k-point (¼, ¼, ¼), with Γ too for the band edges. Spin–orbit coupling and zero-point motion are left out. Charged cells have Kumagai and Oba's correction, and vertical levels that of Gake et al., both in our own code, with the film's dielectric constants from perturbation theory in r²SCAN, at Γ in one to three of its cells.", "known_error": "In our tests, mostly on vacancies, H and main-group guests in oxides and nitrides, a site's thermodynamic level in HSE06 moved by 0.05 eV in VASP at the same structures (root mean square), by 0.2 in a cell four times as large, and by 0.2 with 60% more starts, which moved a mean of six sites by 0.1. Most hardly moved, and a few by 1 eV or more. Those starts moved HSE06's vertical levels by 0.4 eV, and formation energies in both HSE06 and r²SCAN by 0.2, apart from two sites in Si₃N₄. Where we compared them, HSE06's gaps of such cells lay from about 1.5 eV under measured ones (SiO₂ and AlN) to about 1 over (Nb₂O₅), so whether a level near an edge is in a real film's gap isn't settled.", "check_against_measurements": "We found no measured level of an identified defect in an amorphous nitride. In HSE06, eleven vertical levels in amorphous oxides were 0.9 eV from measured absorption, photoemission and detrapping energies (root mean square), which misses our bar of 0.6, though an absorption also has the attraction that these leave out. The error in a change was 1.2 eV, against 2.1 for predicting none. HSE06's thermodynamic levels in two silicate glasses failed against redox potentials in melts: under 80% of pairs were in order, and changes were worse than predicting none. A melt compensates each charge and these cells don't, and the errors follow the defect's charge, by about 1 eV for each unit.", "definitions": "A level is the Fermi level at which two relaxed charges are equal in energy, whatever barrier lies between them. A vertical level keeps the atoms of its first charge, and has no attraction between electron and hole. Each method's edges are its own highest filled and lowest empty levels of the same cell with nothing added. They can be tail states, and they and the film's own traps can lie on the miscoordinated atoms that a fast quench leaves. U is the level at which a charge gains an electron less that at which it loses one. It is given only at sites where every carrier is on or beside the defect, so its mean needn't be the difference of the mean levels. A carrier counts as spread if under about half of it lies in a sphere of 15 atoms' volume. So small a cell can't hold a shallow, hydrogen-like state. A state with no unpaired electron is spin-restricted. Each method has its own state of each charge, which is the lowest that it found, except that one with a spread carrier has to be 0.7 eV lower to count, and one with a carrier trapped elsewhere 0.5 eV. Charges that weren't tried can be lower, as the film itself can trap further carriers. A bond is any contact within 0.45 Å of the covalent radii's sum that no third atom bridges at over 80°. Formation energies have the Fermi level at the method's own valence edge, and exchange atoms with Cl₂ molecules and O₂ molecules. They leave out what the glass itself gained, where undoing the defect shows a gain. An atom's spin or share is that in its Voronoi cell.", "charges_tried": ["+1", "0", "−1"], "site": "3 of 6", "place_angstrom": [8.23, 9.2, 7.74], "bonds_of_the_O_that_was_there_in_r2scan": "Al at 1.82, Al at 1.83, Al at 1.86 Å", "the_host_cells_atoms_by_number_of_bonds_in_r2scan": {"Al": {"4": 30, "5": 18}, "N": {"4": 16}, "O": {"2": 2, "3": 42, "4": 4}}, "structure_before_relaxing_made_from_the_r2scan_host": {"lattice_angstrom": [[10.847, -0.147, 0.051], [-0.147, 10.408, 0.004], [0.052, 0.003, 10.588]], "positions_angstrom": {"Al1": [5.86, 2.33, 2.82], "Al2": [1.14, 2.17, 2.41], "Al3": [4.69, 9.88, 2.21], "Al4": [3.04, 9.25, 5.79], "Al5": [9.18, 1.27, 5.56], "Al6": [9.52, 7.9, 7.76], "Al7": [4.68, 2.75, 0.03], "Al8": [5.92, 0.43, 5.23], "Al9": [10.06, 4.05, 5.0], "Al10": [2.42, 0.37, 0.4], "Al11": [1.99, 4.56, 0.81], "Al12": [1.47, 9.47, 2.86], "Al13": [9.42, 0.14, 8.49], "Al14": [7.47, 4.76, 3.58], "Al15": [8.58, 6.96, 5.3], "Al16": [4.9, 5.18, 2.05], "Al17": [6.89, 4.05, 8.96], "Al18": [5.64, 7.98, 4.81], "Al19": [2.44, 7.37, 8.73], "Al20": [6.34, 5.87, 6.72], "Al21": [0.89, 0.47, 5.05], "Al22": [10.2, 4.46, 2.13], "Al23": [5.68, 1.52, 8.08], "Al24": [4.37, 9.82, 9.83], "Al25": [8.96, 5.16, 7.71], "Al26": [10.89, 2.48, 7.29], "Al27": [6.15, 7.39, 1.9], "Al28": [7.28, 9.1, 10.59], "Al29": [8.81, 2.18, 2.23], "Al30": [2.03, 5.33, 3.52], "Al31": [9.88, 5.41, 10.22], "Al32": [7.65, 1.55, 0.05], "Al33": [7.11, 3.13, 5.82], "Al34": [10.86, 2.39, 10.4], "Al35": [1.05, 7.64, 5.66], "Al36": [4.49, 4.1, 4.77], "Al37": [3.51, 6.43, 6.39], "Al38": [8.67, 9.84, 3.88], "Al39": [9.2, 7.65, 2.17], "Al40": [1.35, 4.98, 6.85], "Al41": [6.47, 8.73, 7.71], "Al42": [3.14, 1.87, 6.47], "Al43": [3.14, 7.53, 0.86], "Al44": [1.42, 9.88, 8.01], "Al45": [0.61, 7.22, 1.1], "Al46": [10.03, 10.27, 1.04], "Al47": [3.24, 3.97, 8.44], "Al48": [5.34, 6.79, 9.55], "N49": [9.84, 6.17, 1.33], "N50": [2.04, 6.25, 1.81], "N51": [10.41, 4.31, 6.87], "N52": [2.11, 8.34, 7.2], "N53": [4.8, 6.65, 0.9], "N54": [2.94, 9.36, 1.62], "N55": [2.71, 5.7, 8.02], "N56": [0.28, 4.31, 0.18], "N57": [7.26, 4.31, 7.17], "N58": [1.93, 5.99, 5.39], "N59": [0.84, 1.2, 0.79], "N60": [6.37, 2.37, 9.6], "N61": [6.18, 3.52, 4.22], "N62": [-0.07, 8.85, 1.8], "N63": [8.71, -0.05, 10.26], "N64": [1.57, 9.09, 4.64], "O65": [4.05, 1.11, 0.27], "O66": [1.88, 3.29, 7.37], "O67": [5.08, 3.45, 1.61], "O68": [7.68, 0.53, 4.61], "O69": [6.18, 9.21, 5.92], "O70": [4.01, 10.74, 5.91], "O71": [8.46, 3.96, 2.39], "O72": [9.21, 0.36, 2.44], "O73": [1.53, 0.82, 3.41], "O74": [4.01, 7.81, 5.34], "O75": [1.78, 0.65, 6.67], "O76": [6.71, 6.66, 5.12], "O77": [5.5, 5.04, 9.3], "O78": [10.02, 6.49, 8.78], "O79": [7.69, 8.11, 1.38], "O80": [3.37, 2.87, 5.1], "O81": [7.11, 1.71, 1.76], "O82": [9.13, 1.43, 7.29], "O83": [5.59, 9.62, 0.63], "O84": [3.95, 8.03, 9.59], "O85": [6.5, 5.83, 2.6], "O86": [10.93, 1.62, 8.85], "O87": [5.53, 8.53, 3.12], "O88": [6.33, 1.68, 6.46], "O89": [3.89, 5.17, 3.5], "O90": [9.89, 10.2, 5.06], "O91": [0.24, 4.96, 3.65], "O92": [4.14, 2.42, 7.94], "O93": [1.62, 7.53, 10.26], "O94": [5.42, 7.16, 7.59], "O95": [10.42, 2.67, 2.74], "O96": [10.18, 7.5, 6.08], "O97": [-0.25, 9.47, 8.3], "O98": [6.72, 7.94, 9.44], "O99": [3.24, 3.76, 10.23], "O100": [8.67, 2.87, 5.01], "O101": [8.14, 6.7, 7.09], "O102": [2.55, 10.19, 9.34], "O103": [8.51, 4.61, 9.43], "O104": [8.79, 5.36, 4.62], "O105": [0.13, 2.18, 5.47], "O106": [5.47, 10.18, 8.47], "O107": [4.74, 5.15, 6.16], "O108": [8.63, 8.07, 3.82], "O109": [5.2, 0.76, 3.4], "O110": [9.16, 2.33, 0.44], "O111": [2.15, 3.59, 2.28], "Cl112": [8.23, 9.2, 7.74]}}, "gap_in_hse06_ev": 4.9, "gap_in_r2scan_ev": 3.96, "levels": [{"charges": "+1/0", "above_valence_edge_in_hse06_ev": 4.68, "below_conduction_edge_in_hse06_ev": 0.22, "above_valence_edge_in_r2scan_ev": 3.89, "notes_on_hse06": ["Here a carrier lies mainly on the film's atoms beyond the defect's first neighbours at charge 0, in a trap that the film has anyway or that the defect made."]}, {"charges": "0/−1", "above_valence_edge_in_hse06_ev": 4.58, "below_conduction_edge_in_hse06_ev": 0.31, "above_valence_edge_in_r2scan_ev": 3.91, "notes_on_hse06": ["Here a carrier lies mainly on the film's atoms beyond the defect's first neighbours at charge 0 and −1, in a trap that the film has anyway or that the defect made."]}, {"charges": "+1/−1", "above_valence_edge_in_hse06_ev": 4.63, "below_conduction_edge_in_hse06_ev": 0.27, "above_valence_edge_in_r2scan_ev": 3.9, "notes_on_hse06": ["Here a carrier lies mainly on the film's atoms beyond the defect's first neighbours at charge −1, in a trap that the film has anyway or that the defect made."]}], "states_in_hse06": [{"charge": "+1", "unpaired_electrons": 0, "lowest_of_the_charges_tried_at_fermi_levels": "below 4.63 eV", "formation_energy_in_hse06_ev": 0.6, "formation_energy_in_r2scan_ev": 1.38, "correction_included_in_hse06_ev": 0.32, "bonds_of_the_added_Cl": "Al at 2.25, Al at 2.35, Al at 2.42 Å", "unpaired_electrons_tried_in_either_method": [0], "starts": {"HSE06": 1, "r²SCAN": 7}, "largest_force_ev_per_angstrom": 0.009, "relaxed_positions_of_atoms_that_moved_over_0.15_angstrom": {"Al6": [9.75, 7.72, 7.76], "Al13": [9.67, 0.35, 8.63], "Al41": [6.01, 8.74, 7.7], "O69": [5.86, 9.25, 5.94], "O76": [6.75, 6.77, 5.24], "O78": [10.22, 6.41, 8.82], "O94": [5.28, 7.11, 7.57], "O98": [6.64, 8.04, 9.34], "O101": [8.29, 6.64, 7.17], "O106": [5.29, 10.23, 8.47], "Cl112": [8.13, 9.34, 7.26]}}, {"charge": "0", "unpaired_electrons": 1, "carriers": "some trapped elsewhere in the film", "formation_energy_in_hse06_ev": 5.28, "formation_energy_in_r2scan_ev": 5.26, "bonds_of_the_added_Cl": "Al at 2.24, Al at 2.34, Al at 2.60 Å", "atoms_with_most_spin": [{"atom": "Al46", "spin": 0.49, "from_the_added_atom_angstrom": 5.3, "bonds": "O at 1.80, N at 1.89, N at 1.92 Å"}, {"atom": "N63", "spin": 0.11, "from_the_added_atom_angstrom": 3.0, "bonds": "Al at 1.75, Al at 1.79, Al at 1.81 Å"}], "unpaired_electrons_tried_in_either_method": [1], "starts": {"HSE06": 3, "r²SCAN": 12}, "largest_force_ev_per_angstrom": 0.021, "relaxed_positions_of_atoms_that_moved_over_0.15_angstrom": {"Al6": [9.73, 7.72, 7.74], "Al13": [9.61, 0.36, 8.65], "Al32": [7.54, 1.6, -0.06], "Al41": [6.03, 8.78, 7.66], "Al46": [10.28, 10.14, 1.12], "N60": [6.25, 2.48, 9.59], "N62": [0.05, 8.77, 2.0], "N63": [8.18, 0.11, 9.73], "O69": [5.8, 9.29, 5.88], "O70": [3.87, 10.85, 5.87], "O72": [9.19, 0.27, 2.32], "O75": [1.64, 0.74, 6.75], "O76": [6.74, 6.78, 5.24], "O78": [10.22, 6.4, 8.8], "O82": [9.33, 1.43, 7.23], "O94": [5.24, 7.16, 7.51], "O98": [6.62, 8.02, 9.29], "O101": [8.28, 6.61, 7.16], "O106": [5.22, 10.24, 8.42], "Cl112": [8.13, 9.25, 7.01]}}, {"charge": "−1", "unpaired_electrons": 0, "carriers": "some trapped elsewhere in the film", "lowest_of_the_charges_tried_at_fermi_levels": "above 4.63 eV", "formation_energy_in_hse06_ev": 9.86, "formation_energy_in_r2scan_ev": 9.17, "correction_included_in_hse06_ev": 0.18, "bonds_of_the_added_Cl": "Al at 2.25, Al at 2.36, Al at 2.58 Å", "shortest_new_or_shortened_unbridged_contacts_between_the_films_cations": ["Al13–Al46 at 2.78 Å"], "trapped_pairs": [{"what": "a pair of electrons", "mainly_on": [{"atom": "Al46", "share": 0.35, "from_the_added_atom_angstrom": 5.2, "bonds": "O at 1.87, N at 1.94, N at 1.99, Al at 2.78 Å"}, {"atom": "N63", "share": 0.14, "from_the_added_atom_angstrom": 3.0, "bonds": "Al at 1.77, Al at 1.78, Al at 1.86 Å"}, {"atom": "Al13", "share": 0.13, "from_the_added_atom_angstrom": 2.9, "bonds": "N at 1.86, O at 1.88, O at 1.91, O at 1.96, Al at 2.78 Å"}]}], "other_minima": [{"uncorrected_energy_over_this_in_hse06_ev": 0.83, "unpaired_electrons": 2}], "unpaired_electrons_tried_in_either_method": [0, 2], "starts": {"HSE06": 3, "r²SCAN": 18}, "largest_force_ev_per_angstrom": 0.027, "relaxed_positions_of_atoms_that_moved_over_0.15_angstrom": {"Al5": [8.82, 1.0, 5.75], "Al6": [9.74, 7.68, 7.71], "Al8": [5.74, 0.48, 5.16], "Al9": [10.17, 3.74, 4.99], "Al13": [9.68, 0.28, 8.93], "Al25": [8.99, 4.99, 7.67], "Al26": [11.0, 2.35, 7.25], "Al28": [7.2, 9.21, 10.44], "Al29": [8.82, 2.07, 2.12], "Al32": [7.51, 1.63, -0.09], "Al41": [6.0, 8.8, 7.67], "Al46": [10.26, 10.13, 0.96], "N59": [0.95, 1.29, 0.95], "N60": [6.21, 2.53, 9.62], "N62": [0.04, 8.78, 1.96], "N63": [7.92, 0.2, 9.51], "O68": [7.54, 0.34, 4.56], "O69": [5.73, 9.28, 5.9], "O70": [3.84, 10.86, 5.85], "O72": [9.2, 0.26, 2.28], "O74": [3.91, 7.75, 5.23], "O75": [1.63, 0.75, 6.77], "O76": [6.74, 6.78, 5.22], "O77": [5.49, 5.17, 9.18], "O78": [10.22, 6.36, 8.78], "O79": [7.69, 8.16, 1.22], "O82": [9.45, 1.29, 7.33], "O86": [11.08, 1.66, 8.94], "O90": [9.86, 10.34, 4.95], "O94": [5.24, 7.17, 7.5], "O96": [10.25, 7.36, 6.01], "O97": [-0.33, 9.39, 8.19], "O98": [6.61, 8.03, 9.28], "O100": [8.68, 2.65, 5.12], "O101": [8.28, 6.57, 7.15], "O104": [8.72, 5.22, 4.64], "O105": [0.39, 2.36, 5.36], "O106": [5.13, 10.23, 8.39], "O110": [9.14, 2.2, 0.34], "Cl112": [8.1, 9.18, 6.94]}}]}